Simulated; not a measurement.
{"formula": "EuRu4Sb12", "space_group": "Im-3", "property": "sound speeds, the Debye temperature, and rough estimates of the thermal conductivity", "method": {"name": "Christoffel's equation for sound, starting from the crystal as relaxed in BLYP", "program": "dft", "run_in": "BLYP", "by_quantity": ["Debye temperature, longitudinal speed of sound, transverse speed of sound: BLYP, from the elastic constants"], "in_general": "The elastic constants, from strained cells in the ground state's own method, give the speeds and the Debye temperature. Cahill's model gives the conductivity of a glass, and Slack's formula a rough one for the crystal, with no scattering calculated and the anharmonicity guessed from Poisson's ratio. In our test on 51 measured crystals, with r²SCAN's elastic constants, Slack's was typically off by a factor of 2.6, either way. The ground state's own program gives the stresses. Our own scripts fit the elastic constants to them, and apply the published formulas."}, "structure": {"cell": {"a": 9.604}, "sites": [["Eu", "2a", 0, 0, 0], ["Ru", "8c", 0.25, 0.25, 0.25], ["Sb", "24g", 0, 0.1576, 0.3402]], "relaxed_in": "BLYP", "starting_structure": "a calculated one from the Materials Project"}, "values": {"longitudinal_sound_speed_of_a_polycrystal_in_km/s": 4.08, "shear_sound_speed_of_a_polycrystal_in_km/s": 2.26, "Debye_mean_of_the_sound_speeds_in_km/s": 2.5, "highest_sound_speed_in_any_direction_in_km/s": 4.33, "lowest_sound_speed_in_any_direction_in_km/s": 2.06, "acoustic_impedance_of_a_polycrystal_in_MRayl": 30.8, "Debye_temperature_from_the_elastic_constants_in_K": 251, "least_lattice_thermal_conductivity_at_300_K_by_Cahill's_model_in_W/(m_K)": 0.52, "lattice_thermal_conductivity_at_300_K_by_Slack's_formula_in_W/(m_K)": null}, "notes_on_the_results": {"notes": ["Sound, from the elastic constants by the DFT code's BLYP: in a polycrystal 4.08 km/s lengthwise and 2.26 in shear, from a bulk modulus of 74.2 GPa, a shear modulus of 38.6 GPa and a density of 7.56 g/cm³. Its acoustic impedance is 30.8 MRayl.", "The three waves' speeds in km/s are 4.33, 2.06 and 2.06 along a. Over all directions they range from 2.06 to 4.33.", "Debye temperature: 251 K, from a mean speed of 2.50 km/s, which is over the single crystal's directions and weights the slowest waves most.", "Cahill's model gives 0.52 W/(m K) at 300 K for the conductivity that its lattice would have as a glass, which is roughly the least that it could have.", "In BLYP it is a metal, whose electrons carry and scatter heat, so Slack's estimate is left out."]}, "run_times": {"this_calculation": ["BLYP relaxation in a fixed cell for the elastic constants, 3 runs (17 atoms, 8×8×8 k-mesh, spin-polarised): from 52 s (3 steps) to 5.9 min (5 steps) on 16 vCPUs (AMD EPYC), summing to 12 min."]}}